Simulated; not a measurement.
{"formula": "RbU2O5F", "space_group": "P4/mmm", "property": "Bader charges", "method": {"name": "r²SCAN+U (U = 1 eV on uranium), with Bader's analysis of the density", "program": "our DFT code", "known_error": "In our tests on over 100 crystals, our DFT code's and VASP's mean charges of an element differed by 0.01 e in the median, and by about 0.3 e at most, in perchlorates, where our DFT code's match a calculation with all the electrons."}, "notes": ["Sites are numbered by element in the order of the structure's list, and are given only where an element's atoms differ by 0.05 e or more.", "A Bader charge is not an oxidation state: in a salt it's usually smaller, and in an alloy it also counts how the atoms share the space.", "Our own script averages the atoms' charges, and gives any maximum of the density on a bond between two like atoms of a non-metal or metalloid to those atoms.", "The values leave out spin–orbit coupling.", "The remaining notes are on the crystal's structure and ground state.", "The ground state's moments on uranium are the spins alone, without the orbital moments that spin–orbit coupling brings. The real moments on uranium, and their order, may be quite different, or they may vanish.", "In our tests on UO₂, CeO₂ and CeF₃, the gap in r²SCAN+U was about 1 to 3 eV too narrow (against the measured gaps in Chen and Kaltsoyannis, J. Phys. Chem. C 126, 11426, 2022; Lukens et al., Chemical Science, 2023; and Itoh et al., Journal of Luminescence, 2009).", "With spin–orbit coupling a gap in r²SCAN+U is usually too narrow, so it needn't be nearer the real one than the gap without.", "r²SCAN+U can choose the wrong magnetic order, or give one to a crystal that really has none."], "structure": {"cell": {"a": 4.244, "c": 8.922}, "sites": [["Rb", "1a", 0, 0, 0], ["U", "2h", 0.5, 0.5, 0.2435], ["O", "1c", 0.5, 0.5, 0], ["O", "4i", 0, 0.5, 0.2373], ["F", "1d", 0.5, 0.5, 0.5]], "relaxed_in": "r²SCAN+U (U = 1 eV on uranium)", "starting_structure": "a calculated one from the Alexandria database"}, "values": {"mean_charges_e": {"Rb": 0.84, "U": 2.91, "O": -1.18, "F": -0.75}, "charges_of_unlike_sites_e": {"O1": -1.23, "O2": -1.17}, "mean_basin_volumes_Å3": {"Rb": 21.1, "U": 16.0, "O": 15.9, "F": 17.6}}, "ground_state": {"method": "r²SCAN+U", "program": "our DFT code", "energy_above_hull_meV_per_atom": 38, "magnetic_order": "antiferromagnetic"}, "notes_on_the_results": {"notes": ["The basins leave out 7% of the cell, where the density is under 0.001 electrons per bohr³."]}, "run_times": {"this_property": ["Our DFT code, r²SCAN+U single point with Bader charges (18 atoms, 108 k-points, spin-polarised): 2.0 min on 4 vCPUs (Intel Xeon)."]}}